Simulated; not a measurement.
{"material": "amorphous Ni₈₃N₁₇", "nominal_atomic_percent": {"N": 17.0, "Ni": 83.0}, "how_its_cells_were_made": "The learned potential PET-MAD-S 1.6 cooled 6 melts of about 100 atoms (starting temperature 1900 to 2200 K) at 43 to 140 K/ps, with its pressure corrected to DFT's, to 45% of their starting temperature, and then to 300 K in a few ps. VASP, in r²SCAN at one k-point, with collinear spin from a ferromagnetic start, then relaxed each glass's atoms and volume at 0 K. Springs keep nitrogen atoms from pairing while a cell is hot, so a real melt might lose that nitrogen as gas. So fast a quench leaves more disorder than a real glass has, and the composition may really crystallise or unmix.", "cell": "Number 2 of 6. One cell's values scatter about the glass's.", "atoms_in_the_cell": {"N": 16, "Ni": 81}, "structure": {"method": "A learned potential's quench, relaxed in r²SCAN by VASP.", "cubic_cell_side_angstrom": 10.034, "positions_angstrom": {"N": [[9.16, 5.09, 7.61], [6.62, 6.86, 8.46], [2.13, 2.89, 5.75], [4.56, 5.17, 2.63], [4.08, 9.22, 4.27], [7.95, 6.91, 1.01], [1.39, 9.63, 3.55], [2.81, 6.54, 5.1], [0.96, 8.55, 0.18], [9.39, 3.92, 0.71], [5.45, 1.11, 1.61], [3.3, 6.68, 9.64], [7.8, 9.83, 9.26], [3.36, 3.83, 8.41], [5.79, 8.05, 2.61], [9.49, 7.52, 4.89]], "Ni": [[0.95, 4.22, 1.66], [0.63, 7.45, 8.77], [6.5, 9.94, 5.82], [4.84, 4.31, 9.46], [4.26, 6.1, 1.04], [8.71, 4.69, 5.84], [6.8, 0.07, 0.82], [1.38, 9.84, 5.45], [4.81, 7.27, 8.85], [0.16, 2.44, 9.92], [2.47, 4.7, 5.63], [8.6, 6.36, 3.85], [0.8, 6.37, 2.54], [5.12, 1.54, 6.7], [2.94, 5.73, 3.44], [9.01, 0.5, 1.7], [7.72, 1.69, 6.7], [0.12, 1.17, 7.63], [5.73, 2.21, 0.21], [0.91, 6.45, 4.88], [7.74, 0.15, 3.66], [0.34, 2.53, 5.68], [8.63, 5.36, 1.68], [2.62, 1.29, 6.81], [0.7, 5.72, 7.13], [0.01, 8.16, 6.5], [9.62, 7.69, 1.0], [4.46, 2.18, 2.7], [1.64, 3.36, 7.6], [5.85, 4.16, 1.7], [6.2, 5.34, 7.59], [2.9, 5.63, 8.16], [1.34, 9.59, 1.66], [6.67, 5.97, 5.27], [3.96, 9.76, 8.4], [8.39, 2.37, 4.45], [3.77, 2.47, 5.03], [6.11, 7.89, 6.96], [3.99, 9.42, 6.04], [3.86, 0.48, 0.86], [0.4, 1.18, 3.51], [7.42, 4.26, 3.61], [5.48, 8.04, 4.5], [10.02, 4.95, 9.32], [6.65, 5.91, 0.11], [8.34, 6.71, 7.59], [8.98, 3.31, 7.84], [5.34, 9.87, 2.98], [9.13, 0.3, 5.5], [6.17, 0.3, 8.4], [6.09, 6.27, 2.86], [5.1, 8.36, 0.98], [2.78, 8.41, 9.93], [9.82, 8.66, 3.51], [3.31, 4.0, 1.89], [4.43, 6.3, 6.0], [7.47, 8.07, 9.61], [4.44, 3.94, 6.89], [7.85, 8.16, 5.28], [1.92, 3.11, 3.73], [2.99, 0.53, 3.59], [8.26, 9.36, 7.54], [6.96, 2.06, 2.34], [9.96, 4.36, 3.86], [9.16, 2.8, 2.21], [2.4, 7.5, 6.64], [1.67, 9.39, 7.79], [1.96, 1.95, 1.63], [2.34, 3.54, 9.88], [8.12, 1.55, 9.22], [3.98, 2.1, 8.69], [6.04, 1.83, 4.52], [7.59, 8.17, 2.3], [6.62, 3.64, 5.85], [2.55, 8.14, 4.07], [7.67, 3.67, 0.14], [1.84, 6.05, 0.45], [9.77, 9.74, 9.55], [4.98, 4.35, 4.22], [6.43, 2.99, 8.14], [2.0, 1.0, 9.39]]}}, "density": {"method": "The volume that VASP's r²SCAN gave after the learned potential's quench.", "known_error": "Against 31 measured amorphous metals it was 3% high on average, and its root-mean-square error in a change was 9%.", "g_per_cm3": 8.18}}